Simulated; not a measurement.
{"property": "core-level binding energies and their shifts (XPS)", "molecule": "Si(NCO)4", "molecule_name": "tetrakis(isocyanato)silane", "structure_from": "One conformer of a single free molecule, which r²SCAN+rVV10 in our DFT code relaxed from the learned potential OrbMol's. Some such vapours are largely dimers, and some of these compounds may never have been made.", "series": ["Core levels of the compounds SiX4, as free molecules, changing the ligands"], "definition": "A binding energy is the energy that takes one electron out of that atom's core shell, with the other electrons relaxed and the nuclei held, as in the main line of an X-ray photoelectron spectrum (XPS). It counts from the vacuum level. A shift is this line less the other, so that a positive one is a higher binding energy. Its initial-state part is the change in the depth of the shell's Kohn–Sham level without a hole, and its final-state part is the rest, which is negative where the hole is better screened. Satellites, multiplets and vibrations are left out.", "method": "Plane-wave PAW DFT in VASP 6.6.1, in r²SCAN, HSE06, RPBE and PBEsol, all on that one structure, with a cutoff of 450 eV, real-space projectors, Gaussian smearing of 0.05 eV and a cube 17 Å wide, with the Coulomb kernel cut off. The PAW files are Si_GW, O, C and N_GW. Each energy is the difference of two self-consistent total energies, with and without the hole (ΔSCF). The hole is spherical and has no spin, and the rest of the core is frozen. The runs have no spin. The electron leaves the molecule. With a hole the bands' fillings are held, with few or no empty bands, so VASP's warnings of too few bands and of their order are expected. The energy is minimised until a step gains under 3 meV, or for at most 40 steps (twice, if those still gain over 30), in PBEsol from the ground state's orbitals, and then in each other functional from the last one's. That aims at the state which grows out of the ground state, though where the hole pulls an empty level down, electrons can drift into it. Charges are Bader's, from critic2, and count the hole's own. They're only a rough guide to a shift, since a hole makes its atom's basin swell, and the border between two atoms of one element moves easily.", "scale": "The calculation gives only differences, so each functional is made to match one measured line of each element, which no shift depends on: Si 2p3/2 at 107.1 eV in SiH4 gas (our estimate from the 107.3 eV that Ozaki et al., 2016 give for Si 2p, which we take for the doublet's centre); O 1s at 539.9 eV in H2O gas (as given by Ozaki et al., 2016); C 1s at 290.84 eV in CH4 gas (as given by Wang and Chong, 2025); N 1s at 405.52 eV in NH3 gas (as given by Jana and Herbert, 2023).", "known_errors": "Our lab check was on free molecules. r²SCAN missed 90 measured shifts between two gases or two atoms of one by 0.14 eV on average, or 7% of their mean size (HSE06 by 0.16 eV, RPBE by 0.21 eV and PBEsol by 0.17 eV), and by 0.8 at most, and had the right sign in 86 of the 86 of 0.2 eV or more. That met our own marks. On the molecules by which we chose the PAW files, r²SCAN's shifts differed on average from those of all-electron PySCF, whose whole core relaxes, by 0.18 eV for Si (7%; 6 molecules; 0.11 eV in the final-state part alone), 0.03 eV for O (2%; 8 molecules; 0.05 eV in the final-state part alone), 0.05 eV for C (1%; 10 molecules; 0.03 eV in the final-state part alone) and 0.04 eV for N (1%; 8 molecules; 0.02 eV in the final-state part alone). A line also depends on its structure: bonds 0.02 Å shorter moved one molecule's Hf 4f by 0.22 eV.", "second_code": "PySCF repeated the shifts on the same structures, also with a spherical hole that has no spin, but always in the line's own shell, and with the whole core relaxed. Its r²SCAN has all electrons, scalar relativity (X2C), and Dyall's triple-zeta basis, with its core functions on the hole's atom. That missed 84 of our check's measured shifts by 0.14 eV on average, or 7%, where VASP's r²SCAN missed them by 0.13.", "lines": [{"line": "Si 2p3/2", "atom": "Si1", "which_is": "Si bonded to 4 N", "atoms_like_it_with_itself": 1, "bond_lengths_ang": {"N": [1.68, 1.68, 1.68, 1.69]}, "binding_energy_eV": {"r²SCAN": 109.83, "HSE06": 109.89, "RPBE": 109.49, "PBEsol": 109.56}, "shifts": [{"from": "free SiH4's Si bonded to 4 H", "eV": {"r²SCAN": 2.73, "HSE06": 2.79, "RPBE": 2.39, "PBEsol": 2.46}, "initial-state_part_in_r²SCAN_eV": 3.1, "final-state_part_in_r²SCAN_eV": -0.37}], "that_shift_in_PySCF": {"eV": {"r²SCAN": 2.4}}, "in_r²SCAN": {"bader_charge_without_and_with_the_hole_e": [3.19, 3.35]}}, {"line": "O 1s", "atom": "O2", "which_is": "O bonded to C", "atoms_like_it_with_itself": 4, "bond_lengths_ang": {"C": [1.16]}, "binding_energy_eV": {"r²SCAN": 540.17, "HSE06": 540.15, "RPBE": 539.94, "PBEsol": 540.13}, "shifts": [{"from": "free H2O's O bonded to 2 H", "eV": {"r²SCAN": 0.27, "HSE06": 0.25, "RPBE": 0.04, "PBEsol": 0.22}, "initial-state_part_in_r²SCAN_eV": 1.91, "final-state_part_in_r²SCAN_eV": -1.64}], "that_shift_in_PySCF": {"eV": {"r²SCAN": 0.24}}, "in_r²SCAN": {"bader_charge_without_and_with_the_hole_e": [-1.11, -0.61], "range_of_the_like_atoms'_initial-state_shifts_from_this_one_eV": [-0.02, 0.04]}}, {"line": "C 1s", "atom": "C3", "which_is": "C bonded to O and N", "atoms_like_it_with_itself": 4, "bond_lengths_ang": {"O": [1.16], "N": [1.2]}, "binding_energy_eV": {"r²SCAN": 295.65, "HSE06": 295.97, "RPBE": 295.14, "PBEsol": 295.38}, "shifts": [{"from": "free CH4's C bonded to 4 H", "eV": {"r²SCAN": 4.81, "HSE06": 5.13, "RPBE": 4.3, "PBEsol": 4.54}, "initial-state_part_in_r²SCAN_eV": 5.09, "final-state_part_in_r²SCAN_eV": -0.28}], "that_shift_in_PySCF": {"eV": {"r²SCAN": 4.75}}, "in_r²SCAN": {"bader_charge_without_and_with_the_hole_e": [2.02, 0.58]}}, {"line": "N 1s", "atom": "N4", "which_is": "N bonded to C and Si", "atoms_like_it_with_itself": 4, "bond_lengths_ang": {"C": [1.2], "Si": [1.68]}, "binding_energy_eV": {"r²SCAN": 406.04, "HSE06": 406.07, "RPBE": 405.79, "PBEsol": 406.05}, "shifts": [{"from": "free NH3's N bonded to 3 H", "eV": {"r²SCAN": 0.52, "HSE06": 0.55, "RPBE": 0.27, "PBEsol": 0.53}, "initial-state_part_in_r²SCAN_eV": 1.78, "final-state_part_in_r²SCAN_eV": -1.26}], "that_shift_in_PySCF": {"eV": {"r²SCAN": 0.48}}, "in_r²SCAN": {"bader_charge_without_and_with_the_hole_e": [-1.71, -1.32]}}], "agreement_of_the_functionals": {"shifts_whose_sign_they_agree_on": 3, "shifts_whose_sign_they_disagree_on": 0, "other_shifts_within_0.1_eV_of_zero_in_one_or_more": 1, "their_mean_span": "0.43 eV, or 21% of the shifts' mean size"}, "structure": {"about": "In Å. The atoms with lines are numbered.", "atoms": ["Si1 0.00 0.00 0.00", "O2 -0.21 -1.49 -3.65", "C3 -0.33 -1.07 -2.58", "N4 -0.51 -0.63 -1.48", "O 3.71 1.31 0.27", "C 2.70 0.76 0.16", "N 1.68 0.13 0.02", "O -2.37 3.16 0.04", "C -1.56 2.34 0.12", "N -0.68 1.52 0.24", "O -0.29 -2.35 3.17", "C -0.38 -1.70 2.21", "N -0.52 -1.04 1.22"]}, "run_times": ["a molecule's ground state and core hole in PySCF, in r²SCAN, 4 runs (13 atoms): 156 to 204 s each on 16 vCPUs (AMD EPYC, Intel Xeon)."]}